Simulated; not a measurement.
{"what": "Modifying a surface, as before an etch: O replaced by S, on bare rutile GeO₂(110)", "coverage": "9 exchanges in the cell, which is 8.4 per nm², or 3/2 for each (1×1) cell of the unreconstructed face", "series": "The coverage changes, through 1, 2, 3, 4, 6 and 9 in the cell.", "method": "Plane-wave PAW DFT in our DFT code, with a smooth cutoff centred on 570 eV, a Γ-centred 2×2 mesh, a dipole correction, and Gaussian smearing of 0.02 eV, extrapolated to zero. Slabs and gases were relaxed in r²SCAN+rVV10. RPBE, rev-vdW-DF2 and HSE06 are single points on the r²SCAN+rVV10 structures and lattice, and of those only rev-vdW-DF2 has dispersion. The cell keeps the untreated lattice, so a modified layer can be strained. Energies have no zero-point, thermal or spin–orbit terms, and none is a barrier. Each slab's energy had a search for lower electronic states, spin-polarised ones included (a lighter one in HSE06). Each gas is the lowest of a few shapes, in each functional's own lowest spin, which needn't be the measured ground state.", "starting_surface": "Ge₄₈O₉₆, over 107.1 Å². The slab was cut from the bulk crystal, with 4 trilayers, of which the lowest 2 are held. Its back is bare and relaxed. Binding on this face changes with the number of layers. On the bare slab, split water is bound about 0.1 eV (7%) more weakly than with five or six.", "search": "Basin hopping with short anneals, on the learned potentials PET-MAD-XS and PET-MAD-S (1.6), which have no spin, tried 11,147 structures, with the added atoms on the surface, in its bonds and beneath it. From the lowest, 400 more were tried on another learned potential. The surface's own atoms could move, but none was added or lost beyond the exchange, which fixes only the net composition. A structure didn't count if a molecule had come off, if two like added atoms had bonded, if one lay among the held atoms, or if it stood over 6 Å above the starting top. DFT calculated 20 of them and relaxed 13, with PET-MAD-S choosing the optimiser's steps. The lowest in this cell needn't be the real surface's form, nor one that it can reach.", "known_errors": "This surface's values haven't been checked against measurements. On elemental metals, r²SCAN+rVV10 overbound 14 measured adatoms by a mean 12% of their bonds (0.41 eV), and RPBE erred by 5%. Against nine measured enthalpies of reactions among main-group gases, the bare electronic energies were off by a mean 2% (0.16 eV) in r²SCAN+rVV10, 8% in RPBE, 5% in rev-vdW-DF2 and 2% in HSE06. Against four of tungsten's fluorides, which also lack spin–orbit coupling, r²SCAN+rVV10 overbound by a mean 7% (0.9 eV). Removal energies haven't been checked against measurements, and aren't etch rates. They can jump by several eV between coverages, with how well the hole heals. Of about 1,600 whose remaining atoms another calculation also reached, a fifth were over 10% lower with the rest in its lowest known form. RPBE's removal energies can be far below the others'. In one test each on Si, TiN and HfO₂, relaxing the slabs in RPBE at its own volume raised them by 1, 5 and 19% (up to 0.65 eV), which closed under a fifth of that difference. A second search, twice as hard and from another seed, ended over 0.05 eV a cell above or below the first in 3 of 78 plain overlayers, and in 33 of 76 rebuilt layers. Those 33 differed by a median 3% of the mean reaction energy (0.04 eV), and four by over 10%. On the same structures and one k-point, VASP differed from our DFT code by a mean 0.7% in both 173 reaction energies (0.01 eV) and 100 removal energies (0.03 eV). Lower structures can still have been missed. A rebuilt layer's shift of levels depends on the structure that its search ended in, which all the methods share. In 76 such layers a second search moved it by a mean 22% (0.24 eV) in r²SCAN+rVV10, and by up to 2 eV, with a change of sign. It moved 78 plain overlayers' shifts by a mean 4%, and seven of those by 0.05 to 0.5 eV.", "lowest_structure_in_r²SCAN+rVV10": "Back bonds broken in the cell, besides those of the atoms that were exchanged: 2. Added atoms that lie beneath a neighbour: 2. Atoms other than H, N, O, S and halogens that lie over 1.2 Å from the starting places that they best match: 1 Ge (up to 4.7 Å; 1 lifted by over 1.5 Å, and at most 3.0).", "reaction_energies_eV (negative is downhill)": [{"reaction": "O(surface) + H₂S(g) → S(surface) + H₂O(g)", "mean_from_the_starting_surface": {"r²SCAN+rVV10": 0.17, "RPBE": 0.14, "rev-vdW-DF2": 0.06, "HSE06": 0.12}, "methods_on_its_sign": "they agree", "mean_from_6_to_9_in_the_cell": {"r²SCAN+rVV10": 0.36, "RPBE": 0.38, "rev-vdW-DF2": 0.24, "HSE06": 0.34}}, {"reaction": "O(surface) + 1/2 S₂(g) → S(surface) + 1/2 O₂(g)", "mean_from_the_starting_surface": {"r²SCAN+rVV10": 1.83, "RPBE": 1.73, "rev-vdW-DF2": 1.72, "HSE06": 1.79}, "methods_on_its_sign": "they agree"}], "the_modified_layer": {"about": "All in r²SCAN+rVV10, as means over each group. For the surface's own atoms, two numbers are the values before and after the modification. Bonds are judged by distance. A back bond joins two of the starting surface's atoms, other than H and terminal groups, and counts as broken once it's 25% longer or another atom has gone into it. ICOHP (more negative for a stronger covalent bond, and not a bond energy) and the bond order ICOBI come from our DFT code's own, still provisional projection, and compare only between bonds of the same elements. Bader's charges are left out where their basins are in doubt. Löwdin's depend on the projection, and show only trends.", "added_atoms": [{"atoms": "5 S, bonded to 2 Ge", "height_over_those_Å": 1.48, "Bader_charge_e": -0.72, "Löwdin_charge_e": -0.25, "S–Ge": {"length_Å": 2.235, "range_Å": [2.18, 2.35], "ICOHP_eV": -6.04, "ICOBI": 0.85}}, {"atoms": "2 S, bonded to 2 Ge, with at least one of those over 0.6 Å above it", "height_over_those_Å": 0.62, "Bader_charge_e": -0.72, "Löwdin_charge_e": -0.24, "S–Ge": {"length_Å": 2.232, "range_Å": [2.15, 2.33], "ICOHP_eV": -6.27, "ICOBI": 0.88}}, {"atoms": "1 S, bonded to 3 Ge", "height_over_those_Å": 1.16, "Bader_charge_e": -0.7, "Löwdin_charge_e": -0.06, "S–Ge": {"length_Å": 2.305, "range_Å": [2.2, 2.41], "ICOHP_eV": -4.95, "ICOBI": 0.67}}, {"atoms": "1 S, bonded to 1 Ge", "height_over_those_Å": 1.92, "Bader_charge_e": -0.63, "Löwdin_charge_e": -0.29, "S–Ge": {"length_Å": 2.019, "ICOHP_eV": -9.92, "ICOBI": 1.75}}], "lowest_and_highest_added_atom_over_the_starting_top_Å": [-0.31, 3.89], "mean_distance_to_the_nearest_like_added_atom_Å": {"S": 3.28}, "the_surface's_atoms": [{"atoms": "7 Ge, bonded to 1 S of the added atoms", "rise_Å": -0.06, "Bader_charge_e": [2.53, 2.3], "change_of_Löwdin_charge_e": -0.24, "back_bonds_an_atom": {"before": 5.3, "kept": 4.1, "lost_in_the_exchange": 1.1}, "kept_back_bonds": {"to": "O", "length_Å": [1.883, 1.86], "ICOHP_eV": [-5.81, -5.92], "ICOBI": [0.562, 0.558]}}, {"atoms": "4 Ge, bonded to 2 S of the added atoms", "rise_Å": -0.01, "Bader_charge_e": [2.55, 2.12], "change_of_Löwdin_charge_e": -0.39, "back_bonds_an_atom": {"before": 5.8, "kept": 3.5, "lost_in_the_exchange": 2.2}, "kept_back_bonds": {"to": "O", "length_Å": [1.945, 1.905], "ICOHP_eV": [-4.96, -5.24], "ICOBI": [0.468, 0.502]}}, {"atoms": "1 lifted Ge, bonded to 3 S of the added atoms", "rise_Å": 3.04, "Bader_charge_e": [2.56, 1.26], "change_of_Löwdin_charge_e": -0.96, "back_bonds_an_atom": {"before": 6.0, "kept": 0.0, "broken": 2.0, "lost_in_the_exchange": 4.0}}], "broken_back_bonds_in_the_cell": 2}, "levels_eV": {"about": "The edges are the highest filled and lowest empty levels on the mesh, from the vacuum over the top face. The whole slab's are often states of its untreated back, so the upper half's take only levels with a third or more of their weight above about the starting slab's middle, and can jump by 1 eV or more as a level crosses that share. They are a thin slab's, which may be surface states, and aren't the bulk's ionisation energy or electron affinity.", "edges": {"r²SCAN+rVV10": {"before": {"whole_slab": [-8.27, -5.98], "upper_half": [-8.28, -5.98]}, "after": {"whole_slab": [-6.77, -5.92], "upper_half": [-6.77, -5.16]}}, "HSE06": {"before": {"whole_slab": [-9.12, -5.65], "upper_half": [-9.13, -5.65]}, "after": {"whole_slab": [-7.26, -5.6], "upper_half": [-7.26, -4.84]}}}, "rise_of_the_vacuum_level_over_the_held_atoms'_potential": {"r²SCAN+rVV10": 0.08, "RPBE": 0.16, "rev-vdW-DF2": -0.03, "HSE06": 0.09}}, "other_structures": {"others_that_r²SCAN+rVV10_relaxed_to_within_0.01_to_0.2_eV_a_cell": 1}, "structure": {"about": "Relaxed in r²SCAN+rVV10, in Cartesian Å, and without its 102 deepest atoms.", "cell": [[10.619, 0.0, 0.0], [3.333, 10.083, 0.0], [0.0, 0.0, 31.0]], "added": ["S 2.84 3.85 17.82", "S 10.99 4.12 15.05", "S 3.66 2.28 14.73", "S 11.60 8.35 14.55", "S 10.53 0.34 14.50", "S 8.86 6.54 14.37", "S 5.82 9.34 13.73", "S 6.97 2.62 13.70", "S 4.76 5.57 13.61"], "others": ["Ge 2.27 3.58 15.90", "Ge 10.44 7.47 12.90", "Ge 12.75 9.19 12.83", "O 9.38 9.11 12.73", "Ge 11.14 4.18 12.72", "O 11.63 5.97 12.71", "Ge 1.02 0.87 12.70", "O 3.29 7.67 12.63", "O 2.37 4.02 12.61", "O 9.28 4.29 12.60", "Ge 5.19 7.46 12.57", "O 4.68 0.93 12.56", "Ge 3.61 2.55 12.53", "Ge 2.83 5.85 12.52", "Ge 6.52 0.82 12.48", "O 10.64 2.39 12.48", "Ge 8.80 2.51 12.47", "Ge 8.13 5.81 12.45", "Ge 7.60 9.17 12.44", "O 8.38 0.65 12.41", "O 7.04 7.39 12.33", "O 2.34 1.57 11.61", "O 11.61 8.33 11.56", "O 3.42 9.97 11.51", "O 9.39 6.72 11.46", "O 7.01 4.94 11.45", "O 4.69 3.35 11.45", "O 5.12 7.57 10.71", "O 11.12 4.22 10.71", "O 2.87 5.85 10.70", "O 8.74 2.56 10.66", "O 6.47 0.87 10.65", "O 7.46 9.27 10.65"]}, "run_times": ["r²SCAN+rVV10 relaxation of the starting surface in our DFT code, with other functionals' single points (144 atoms): 1,311 s on 16 vCPUs (Intel Xeon).", "r²SCAN+rVV10 relaxations of a gas in our DFT code, with other functionals' single points, 4 runs (2 to 3 atoms): 143 to 800 s each on 8 vCPUs (AMD EPYC).", "relaxations with the treatment undone, on the learned potential PET-MAD-S (1.6): 176 s on 16 vCPUs (Intel Xeon Platinum 8124M).", "HSE06 single points in our DFT code, from r²SCAN+rVV10's states, 2 runs (144 atoms): 44 to 51 s each on one H100.", "basin hopping on the learned potentials PET-MAD-XS and PET-MAD-S (1.6), 2 runs (144 atoms): 4,021 to 4,508 s each on 16 vCPUs (AMD EPYC).", "random changes to structures, with no calculation, 2 runs: 12 to 15 s each on 4 vCPUs (AMD EPYC).", "relaxations with a learned potential, and not DFT, 2 runs (144 atoms): 11 to 13 s each on one shared H100.", "r²SCAN+rVV10 relaxations of a coverage's candidates in our DFT code, with other functionals' single points (144 atoms): 3,111 s on 16 vCPUs (AMD EPYC)."]}